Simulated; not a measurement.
{"formula": "PbMg(CO3)2", "space_group": "R-3", "property": "Bader charges", "method": {"name": "r²SCAN, with Bader's analysis of the density", "program": "our DFT code", "known_error": "In our tests on over 100 crystals, our DFT code's and VASP's mean charges of an element differed by 0.01 e in the median, and by about 0.3 e at most, in perchlorates, where our DFT code's match a calculation with all the electrons."}, "notes": ["A Bader charge is not an oxidation state: in a salt it's usually smaller, and in an alloy it also counts how the atoms share the space.", "Our own script averages the atoms' charges, and gives any maximum of the density on a bond between two like atoms of a non-metal or metalloid to those atoms.", "The values leave out spin–orbit coupling.", "The remaining notes are on the crystal's structure and ground state.", "The gap in r²SCAN is typically 20 to 30% too narrow, by our tests.", "With spin–orbit coupling a gap in r²SCAN is usually too narrow, so it needn't be nearer the real one than the gap without."], "structure": {"cell": {"a": 4.94, "c": 16.513}, "sites": [["Pb", "3a", 0, 0, 0], ["Mg", "3b", 0, 0, 0.5], ["C", "6c", 0, 0, 0.239], ["O", "18f", 0.0471, 0.4448, 0.9071]], "relaxed_in": "r²SCAN", "starting_structure": "a calculated one, made by putting other elements into a structure from the Materials Project or the Crystallography Open Database and relaxing it with the learned potential PET-OMat"}, "values": {"mean_charges_e": {"Pb": 1.54, "Mg": 1.79, "C": 2.37, "O": -1.35}, "mean_basin_volumes_Å3": {"Pb": 21.0, "Mg": 4.6, "C": 3.1, "O": 14.1}}, "ground_state": {"method": "r²SCAN", "program": "our DFT code", "energy_above_hull_meV_per_atom": 0, "magnetic_order": "none"}, "run_times": {"this_property": ["Our DFT code, r²SCAN single point with Bader charges (10 atoms, 400 k-points): 25 s on 4 vCPUs (Intel Xeon)."]}}